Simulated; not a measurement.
{"title": "The resistivity that dilute Si adds to Al3Sc", "method": "Plane-wave PAW DFT in our DFT code, at 570 eV with a Fermi–Dirac smearing of 0.1 eV. In a small cell of 64 sites, r²SCAN relaxed each defect from one or more shaken starts with no symmetry, and the lowest end was searched for lower electronic and magnetic states in each functional but LAK, which is run without spin, and only where r²SCAN finds no moment. A moment that gains under 0.01 eV is dropped. That form, and up to two within 0.2 eV of it, were then relaxed with their symmetry held in a large cell of 216 sites at the crystal's own lattice, which chose between them. The resistivity is that of a lone defect in the infinite metal, to all orders in the large cell's self-consistent potential (on 4×4×4 k-points), and is averaged over its equivalent sites and orientations. One at.% is one defect for each 100 of the crystal's atoms. PBEsol, RPBE and LAK take the same structure, scaled to their own volume of the crystal. It's the cold, dilute limit, with no phonons, clusters or Kondo effect, and with no spin–orbit coupling unless that is named.", "our tests": "In our r²SCAN tests on about ten symmetric defects in six good metals, a denser mesh or a smearing of 0.04 eV changed the resistivity by at most 2%, and a cell of half the size by at most 4% (or 5% for one very weak scatterer). On 28 impurities' places, about twice as many fresh starts of the same kinds found nothing lower by more than about 0.01 eV, but other kinds of start often did. The functionals' spread is no bound on the error. Where H, B, C, N, O, F, P, S, Cl or Ar stands for a host atom, it was also searched from farther off that site. That found a lower form or pair at about one site in five, as their records say. Other guests had that search only in a few roomy hosts. About 600 of the searched sites also had a wider search in VASP, which led to a still lower form or pair at about 4% of them, so some of the rest probably have one too.", "lab check": "This method passed its lab check on elemental metals. The main method differed from the measured residual resistivities of 67 solutes and vacancies, in 12 elemental metals, by 30% on average, where our limit for passing is 35%. The 6 vacancies were off by a factor of 1.6 on average (5 too high), and the 12 solutes in cobalt by a factor of 1.6 on average (11 too low). The worst was a magnetic solute, too low by a factor of 4.9 in r²SCAN, but within a quarter in three other functionals. The main method differed from 6 less certain values, among them Ru's only two, by a factor of 2.3 on average. We found no measurement for Rh, Ir or a compound.", "host": {"formula": "Al3Sc", "structure": "L12", "space group": "Pm-3m (221)", "a, b and c in r²SCAN, Å": [4.087, 4.087, 4.087]}, "defects": [{"defect": "Si on the Sc site", "the added resistivity in the dilute limit, in µΩ·cm per at.%, as a mean over directions": {"r²SCAN": 10.9, "PBEsol": 10.6, "RPBE": 10.6, "LAK": 10.9}, "the methods' range, as % of their mean": 3, "that resistivity from the small cell, in r²SCAN": {"relaxed": 10.4, "with the host's atoms left on their sites": 9.13}, "the relaxed defect, in r²SCAN": {"nearest atoms' distances from it, Å (and those of their sites in the perfect crystal)": ["4 Al at 2.68 (2.71)", "4 Al at 2.83 (2.90)", "4 Al at 3.00 (3.08)"], "largest move of a host atom, Å": 0.08, "distance from the site's middle, Å": 0.27, "swelling of the crystal at a fixed number of sites, Å³, from the stress": -1.5, "Bader charge, e": -1.4, "host atoms' median Bader charges, e": {"Sc": 1.26, "Al": -0.42}}, "search": {"starts": 1}, "doubts": ["Some of these results are doubtful; see the notes after them."], "notes_on_the_results": {"doubts": ["In r²SCAN it lies 0.4 eV above two separate defects, Si on the Al site and Al on the Sc site, so it's probably only metastable against parting into those."]}}, {"defect": "Si on the Al site", "the added resistivity in the dilute limit, in µΩ·cm per at.%, as a mean over directions": {"r²SCAN": 1.45, "PBEsol": 1.46, "RPBE": 1.64, "LAK": 1.49}, "the methods' range, as % of their mean": 13, "that resistivity from the small cell, in r²SCAN": {"relaxed": 1.44, "with the host's atoms left on their sites": 1.31}, "the relaxed defect, in r²SCAN": {"nearest atoms' distances from it, Å (and those of their sites in the perfect crystal)": ["4 Sc at 2.83 (2.89)", "8 Al at 2.90 (2.89)"], "largest move of a host atom, Å": 0.06, "swelling of the crystal at a fixed number of sites, Å³, from the stress": -3.7, "Bader charge, e": -1.6, "host atoms' median Bader charges, e": {"Sc": 1.26, "Al": -0.42}}, "search": {"starts": 1}}], "where it sits": {"about": "Each place's energy over the lowest one's, in eV, with any host atom that it replaces returned to the crystal. Vibrations are left out, and this doesn't say how much dissolves. The energies depend on the host's chemical potentials, and are given at the two outer bounds, where one of its own point defects costs nothing. A compound that forms a second phase first can stop an eV or more short of either. A functional is left out if those defects lack it, or if in it they would form by themselves. A place that is lowest at both bounds is lowest at any composition, and otherwise these don't settle it.", "at the bound that is rich in Al": {"on the Sc site": {"r²SCAN": 0.53, "PBEsol": 0.3, "RPBE": 0.36}, "on the Al site": {"r²SCAN": 0.0, "PBEsol": 0.0, "RPBE": 0.0}}, "at the bound that is rich in Sc": {"on the Sc site": {"r²SCAN": 3.99, "PBEsol": 3.68, "RPBE": 3.33}, "on the Al site": {"r²SCAN": 0.0, "PBEsol": 0.0, "RPBE": 0.0}}, "halfway between those": {"on the Sc site": {"r²SCAN": 2.26, "PBEsol": 1.99, "RPBE": 1.84}, "on the Al site": {"r²SCAN": 0.0, "PBEsol": 0.0, "RPBE": 0.0}}}, "series": ["The resistivity of Si in place of an atom in conductors for wiring", "The resistivity of foreign atoms on the Sc site of Al3Sc", "The resistivity of foreign atoms on the Al site of Al3Sc"], "structures, in r²SCAN": {"crystal": {"primitive vectors, Å": [[4.0871, 0.0, 0.0], [0.0, 4.0871, 0.0], [0.0, 0.0, 4.0871]], "atoms, Å": ["Sc 0 0 0", "Al 0 2.0435 2.0435", "Al 2.0435 0 2.0435", "Al 2.0435 2.0435 0"], "supercell, in primitive vectors": [[3, 0, 3], [0, 3, 3], [-3, 0, 3]]}, "Si on the Sc site": {"place in the crystal, Å": [0.0, 0.0, 0.0], "nearest atoms, from there": ["Si 0 0.267 0", "Al -1.986 -1.984 0", "Al 0 -1.984 -1.986", "Al 0 -1.984 1.986", "Al 1.986 -1.984 0", "Al 1.995 -0.004 1.995", "Al 1.995 -0.004 -1.995", "Al -1.995 -0.004 -1.995", "Al -1.995 -0.004 1.995", "Al 0 2.014 2.028", "Al 2.028 2.014 0", "Al 0 2.014 -2.028", "Al -2.028 2.014 0", "Sc 0 4.11 0", "Sc 0 -4.11 0", "Sc 4.119 -0.002 0", "Sc 0 -0.002 4.119", "Sc 0 -0.002 -4.119", "Sc -4.119 -0.002 0"]}, "Si on the Al site": {"place in the crystal, Å": [0.0, 2.044, 2.044], "nearest atoms, from there": ["Si 0 0 0", "Sc 0 -1.999 -1.999", "Sc 0 -1.999 1.999", "Sc 0 1.999 1.999", "Sc 0 1.999 -1.999", "Al -2.064 0 2.045", "Al 2.064 -2.045 0", "Al 2.064 0 -2.045", "Al 2.064 0 2.045", "Al 2.064 2.045 0", "Al -2.064 -2.045 0", "Al -2.064 0 -2.045", "Al -2.064 2.045 0", "Al 0 0 4.081", "Al 0 0 -4.081", "Al 0 4.081 0", "Al 0 -4.081 0", "Al 4.089 0 0", "Al -4.089 0 0"]}}, "run_times": ["r²SCAN relaxation of the perfect crystal in our DFT code (4 atoms): 6 s on 8 vCPUs (AMD EPYC).", "r²SCAN relaxations from several starts, without symmetry, in our DFT code, 2 runs (64 atoms): 265 to 289 s each on 16 vCPUs (AMD EPYC).", "r²SCAN search for lower electronic states in our DFT code, 2 runs (64 atoms): 197 to 211 s each on 16 vCPUs (AMD EPYC).", "PBEsol stresses of the perfect crystal, for its volume, in our DFT code (4 atoms): 9 s on 8 vCPUs (AMD EPYC).", "PBEsol search for lower electronic states in our DFT code, 2 runs (64 atoms): 77 to 87 s each on 16 vCPUs (AMD EPYC).", "RPBE stresses of the perfect crystal, for its volume, in our DFT code (4 atoms): 8 s on 8 vCPUs (AMD EPYC).", "RPBE search for lower electronic states in our DFT code, 2 runs (64 atoms): 75 to 113 s each on 16 vCPUs (AMD EPYC).", "r²SCAN relaxation in our DFT code, 2 runs (216 atoms): 140 to 291 s each on 16 vCPUs (AMD EPYC).", "r²SCAN residual resistivity in our DFT code, 6 runs (64 to 216 atoms): 45 to 551 s each on 16 vCPUs (AMD EPYC).", "PBEsol residual resistivity in our DFT code, 2 runs (216 atoms): 321 to 322 s each on 16 vCPUs (AMD EPYC).", "RPBE residual resistivity in our DFT code, 2 runs (216 atoms): 247 to 381 s each on 16 vCPUs (AMD EPYC).", "LAK stresses of the perfect crystal, for its volume, in our DFT code (4 atoms): 9 s on 8 vCPUs (AMD EPYC).", "LAK residual resistivity in our DFT code, 2 runs (216 atoms): 378 to 404 s each on 16 vCPUs (AMD EPYC).", "r²SCAN single point on the perfect supercell in our DFT code, 2 runs (64 to 216 atoms): 6 to 18 s each on 16 vCPUs (AMD EPYC).", "PBEsol single point on the perfect supercell in our DFT code (216 atoms): 18 s on 16 vCPUs (AMD EPYC).", "RPBE single point on the perfect supercell in our DFT code (216 atoms): 18 s on 16 vCPUs (AMD EPYC).", "r²SCAN stresses of the perfect crystal, for its volume, in our DFT code (4 atoms): 10 s on 8 vCPUs (AMD EPYC)."]}